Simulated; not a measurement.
{"formula": "TaRu2Zn", "space_group": "P4/mmm", "property": "Bader charges", "method": {"name": "r²SCAN, with Bader's analysis of the density", "program": "our DFT code", "known_error": "In our tests on over 100 crystals, our DFT code's and VASP's mean charges of an element differed by 0.01 e in the median, and by about 0.3 e at most, in perchlorates, where our DFT code's match a calculation with all the electrons."}, "notes": ["A Bader charge is not an oxidation state: in a salt it's usually smaller, and in an alloy it also counts how the atoms share the space.", "Our own script averages the atoms' charges, and gives any maximum of the density on a bond between two like atoms of a non-metal or metalloid to those atoms.", "Electrons between the atoms, as in an electride, count as an atom's unless the density has a maximum there.", "The values leave out spin–orbit coupling."], "values": {"mean_charges_e": {"Ta": 1.35, "Ru": -0.81, "Zn": 0.27}, "mean_basin_volumes_Å3": {"Ta": 12.6, "Ru": 17.0, "Zn": 11.1}}, "structure": {"cell": {"a": 4.265, "c": 3.174}, "sites": [["Ta", "1a", 0, 0, 0], ["Ru", "2e", 0, 0.5, 0.5], ["Zn", "1c", 0.5, 0.5, 0]], "relaxed_in": "r²SCAN", "starting_structure": "a calculated one from the Open Quantum Materials Database"}, "ground_state": {"method": "r²SCAN", "program": "our DFT code", "energy_above_hull_meV_per_atom": 62, "magnetic_order": "none"}, "notes_on_the_results": {"notes": ["The remaining notes are on the crystal's structure and ground state.", "The crystal lies 62 meV per atom above another structure of this formula, one from OQMD in space group P4/mmm too but with its atoms arranged differently."]}, "run_times": {"this_property": ["Our DFT code, r²SCAN single point with Bader charges (4 atoms, 3,630 k-points): 37 s on 4 vCPUs (Intel Xeon)."]}}